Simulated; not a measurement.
{"formula": "BaPd2As", "space_group": "I4_1/amd", "property": "electric field gradients and quadrupole couplings", "method": {"name": "r²SCAN+rVV10", "program": "dft", "known_error": "In our tests on 74 crystals, 83 quadrupole couplings of various elements lay typically 10% from the measured ones, and within 25% four times in five, though small ones can be far off."}, "notes": ["The gradients are for atoms at rest. Vzz is the tensor's principal value of largest size. A coupling is the size of eQVzz/h, for the isotope's tabulated quadrupole moment Q (Stone, IAEA, INDC(NDS)-0833, 2021)."], "caution": "Some of these results are doubtful; see the notes after them.", "values": {"sites": {"Ba": {"Vzz_1e21_V_per_m2": 9.38, "asymmetry": 0.0, "isotope": "137Ba", "quadrupole_coupling_size_MHz": 53.5, "highest_NQR_line_MHz": 26.8}, "Pd": {"Vzz_1e21_V_per_m2": null}, "As": {"Vzz_1e21_V_per_m2": -4.28, "asymmetry": 0.0, "Vzz_axis": "along c", "isotope": "75As", "quadrupole_coupling_size_MHz": 32.2, "highest_NQR_line_MHz": 16.1}}}, "structure": {"origin_choice": 2, "cell": {"a": 5.139, "c": 16.337}, "sites": [["Ba", "4a", 0, 0.75, 0.125], ["Pd", "8d", 0, 0, 0.5], ["As", "4b", 0, 0.25, 0.375]], "relaxed_in": "r²SCAN+rVV10", "starting_structure": "a calculated one from the Alexandria database"}, "ground_state": {"method": "r²SCAN+rVV10", "program": "dft", "energy_above_hull_meV_per_atom": 134, "magnetic_order": "none"}, "notes_on_the_results": {"notes": ["In 10²¹ V/m², Vzz comes out as −11.7 (asymmetry 0.33) at Pd. That isn't given as a value, since it's what is left of large parts that cancel, on which our codes have disagreed.", "By Löwdin's projections, As's p orbital along the axis of Vzz holds 1.29 electrons, and the two across it 1.29 each on average. These counts move charge from anions to cations, so they compare only between sites with like neighbours, and to about 0.03 electron. In our tests an imbalance of under 0.2 electron followed the gradient poorly.", "At Ba, a coarser mesh of k-points may change the gradient by up to a quarter, or by 0.04 × 10²¹ V/m² where it is small."]}, "run_times": {"this_property": ["r²SCAN+rVV10 single point with electric field gradients, 2 runs (8 atoms): 8 s (972 k-points) and 16 s (1,944 k-points) on 16 vCPUs.", "r²SCAN+rVV10 single point (8 atoms, 392 k-points): 28 s on 4 vCPUs (Intel Xeon).", "Together these used 8.3 vCPU-minutes."]}}